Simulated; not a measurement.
{"formula": "IrP4", "space_group": "P2_1/c", "property": "electric field gradients and quadrupole couplings", "method": {"name": "r²SCAN", "program": "dft", "known_error": "These runs use's own PAW data, which differ from the ground state's."}, "notes": ["The gradients are for atoms at rest. Vzz is the tensor's principal value of largest size. A coupling is the size of eQVzz/h, for the isotope's tabulated quadrupole moment Q (Stone, IAEA, INDC(NDS)-0833, 2021). A site's number counts its element's sites in the structure's order.", "Spin–orbit coupling is left out, which can move the gradients at and beside Ir. In our tests it moved some heavy elements' by next to nothing, and Bi's in Bi₂Se₃ by over half."], "caution": "Some of these results are doubtful; see the notes after them.", "structure": {"cell": {"a": 4.864, "b": 4.815, "c": 6.808, "beta": 101.37}, "sites": [["Ir", "2a", 0, 0, 0], ["P", "4e", 0.2269, 0.183, 0.7494], ["P", "4e", 0.373, 0.6567, 0.0771]], "relaxed_in": "r²SCAN", "starting_structure": "a calculated one from the Alexandria database"}, "values": {"sites": {"Ir": {"Vzz_1e21_V_per_m2": 13.7, "asymmetry": 0.6, "Vzz_axis": "towards a neighbouring P", "isotope": "191Ir", "quadrupole_coupling_size_MHz": 270, "highest_NQR_line_MHz": 143}, "P1": {"Vzz_1e21_V_per_m2": -6.42, "asymmetry": 0.77}, "P2": {"Vzz_1e21_V_per_m2": -3.22, "asymmetry": 0.28}}}, "ground_state": {"method": "r²SCAN", "program": "dft", "energy_above_hull_meV_per_atom": 103, "magnetic_order": "none"}, "notes_on_the_results": {"notes": ["By Löwdin's projections in the DFT code, Ir's d orbitals hold 8.03 electrons, and dxy + dx²−y² − (dxz + dyz)/2 − dz² is −0.09, with z along the axis of Vzz. These counts move charge from anions to cations, so they compare only between sites with like neighbours, and to about 0.03 electron. A positive imbalance makes Vzz more positive, but uneven p orbitals, which aren't counted, often outweigh it.", "The gradient at Ir is less sure than the known error says.", "At P1 and P2, a coarser mesh of k-points may change the gradient by up to a quarter, or by 0.04 × 10²¹ V/m² where it is small."]}, "run_times": {"this_property": ["r²SCAN single point with electric field gradients (10 atoms, 2,520 k-points): 52 s on 4 vCPUs (Intel Xeon).", "r²SCAN single point with electric field gradients on a coarser k-mesh as a check (10 atoms, 1,170 k-points): 84 s on 4 vCPUs (Intel Xeon).", "r²SCAN single point (10 atoms, 560 k-points): 9 s on 16 vCPUs (AMD EPYC).", "Together these used 11 vCPU-minutes."]}}